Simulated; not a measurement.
{"material": "amorphous Y₀.₈Al₀.₂O₁.₅ on Ge", "family": "amorphous insulators on silicon, germanium and other cubic channels", "design": {"channel": "Ge", "host": "Y", "guest": "Al", "share": 0.2, "nitrogen": 0}, "what": "one periodic stack of amorphous Y₀.₈Al₀.₂O₁.₅ and Ge(001), with two interfaces", "formula": "Al10Y40Ge88O91", "method": "A stack is periodic, with two abrupt interfaces on Ge(001), and has no native oxide, interlayer, hydrogen or fixed charge. The insulator has just enough extra anions to take the electrons of the faces' cut bonds. The insulator was melted and quenched between the faces by the learned potential PET-MAD, with every mass set to 25 u, under restraints that keep the channel whole, its back bonds free of anions, the anions apart and the film unpolarised. Then r²SCAN relaxed it for up to about eight steps at one k-point, with the channel's inner planes held, and lined up the two sides by the potentials at their atoms. The insulator's edges are medians over 6 cells of the glass alone, which PET-MAD quenched and r²SCAN relaxed. They are from PBE0 with 1/ε∞ of exact exchange, in one snapshot of PET-MAD's zero-point and 300 K vibrations. The channel's edges are HSE06's at r²SCAN's lattice, with the valence edge raised as spin–orbit coupling raises r²SCAN's. The code is our DFT code, but for the channel's lattice and spin–orbit shift and the glass's ε∞, which are VASP's.", "check_against_measurements": {"summary": "This method failed its check, against internal photoemission from one group on 12 channels and photoemission from seven groups on silicon. Between channels, a change in the insulator's conduction edge over the channel's valence edge was 0.68 eV off (root mean square), where 0.5 was allowed and predicting no change gives 0.70. A change of insulator was 0.69 eV off for electrons, against 0.64, and 0.87 for holes, against 0.92. Without silica, both were about twice as far off as predicting no change. Against internal photoemission, the conduction edges of insulators other than silica lay 0.5 eV too low on silicon, on average, and 0.5 eV too high on germanium. Barriers for holes were 0.7 eV too high on average, and Al₂O₃'s and HfO₂'s on silicon 0.9 to 2.3 eV too high. Nine of the alloy channels weren't compared, SiGe among them. The channel's gap, which the barrier for electrons subtracts, is unchecked, as are the density, the permittivity and the bonds.", "properties": {}}, "caveats": ["The potential feels no long-range field, and it sets where the ions near the interface end up, and so the interface's dipole. Melting eight pairs again in r²SCAN moved their mean barriers by up to 0.7 eV, and the standard errors leave that out.", "A stack has a gap if r²SCAN gives it over 0.3 eV at its one k-point. The others are averaged in, and the mean is unsound if they are the majority.", "By our own rule, a cell is partly crystallised if its cations' strongest Bragg peak is over half a perfect crystal's. Glassy ones have 0.15 to 0.4 of it, and some lie between.", "The hybrid's gaps of these glasses can miss those of real films by about 2 eV either way. Silica's is 9.9 eV against a measured 8.9 (Afanas'ev and Stesmans, 2000)."], "this_stack": {"electron_barrier_ev": 2.261, "hole_barrier_ev": 3.215, "r2scan_gap_at_one_k_point_ev": 0.201}, "mean_of_all_stacks": {"electron_barrier_ev": 2.698, "hole_barrier_ev": 2.779, "percent_with_a_gap": 90.0}, "partly_crystallised": false, "strongest_bragg_peak_of_the_cations": 0.267, "mean_atom_of_the_channel_faces": {"bonds_to_insulator_anions": 2.062, "bonds_to_insulator_cations": 0.0, "bonds_along_the_face": 0.0, "share_with_under_four_bonds": 0.0}, "largest_force_left_ev_angstrom": 0.026, "quench_ps": 13.8, "structure_from_learned_potential": {"lattice_angstrom": [[11.361, 0.0, 0.0], [0.0, 11.361, 0.0], [0.0, 0.0, 32.31]], "sites_fractional": [["Ge", 0.0419, 0.0091, 0.4527], ["Ge", 0.245, 0.2224, 0.4365], ["Ge", 0.9698, 0.4928, 0.4401], ["Ge", 0.3013, 0.7561, 0.4472], ["Ge", 0.4802, 0.9985, 0.4444], ["Ge", 0.7613, 0.2759, 0.4385], ["Ge", 0.5237, 0.4933, 0.4357], ["Ge", 0.7315, 0.7225, 0.4374], ["Ge", 0.1202, 0.3725, 0.4006], ["Ge", 0.3748, 0.1132, 0.3912], ["Ge", 0.14, 0.8669, 0.4038], ["Ge", 0.3825, 0.6178, 0.3967], ["Ge", 0.6348, 0.371, 0.3883], ["Ge", 0.8906, 0.1238, 0.405], ["Ge", 0.6261, 0.8839, 0.4014], ["Ge", 0.8726, 0.6251, 0.3915], ["Ge", 0.0, 0.2483, 0.3544], ["Ge", 0.2449, 0.9902, 0.3516], ["Ge", 0.0066, 0.7553, 0.3545], ["Ge", 0.2468, 0.498, 0.3546], ["Ge", 0.4985, 0.2468, 0.3506], ["Ge", 0.7566, 0.0049, 0.3568], ["Ge", 0.5042, 0.7536, 0.3539], ["Ge", 0.752, 0.5025, 0.3478], ["Ge", 0.125, 0.125, 0.3077], ["Ge", 0.375, 0.375, 0.3077], ["Ge", 0.125, 0.625, 0.3077], ["Ge", 0.375, 0.875, 0.3077], ["Ge", 0.625, 0.125, 0.3077], ["Ge", 0.875, 0.375, 0.3077], ["Ge", 0.625, 0.625, 0.3077], ["Ge", 0.875, 0.875, 0.3077], ["Ge", 0.0, 0.0, 0.2637], ["Ge", 0.25, 0.25, 0.2637], ["Ge", 0.0, 0.5, 0.2637], ["Ge", 0.25, 0.75, 0.2637], ["Ge", 0.5, 0.0, 0.2637], ["Ge", 0.75, 0.25, 0.2637], ["Ge", 0.5, 0.5, 0.2637], ["Ge", 0.75, 0.75, 0.2637], ["Ge", 0.125, 0.375, 0.2198], ["Ge", 0.375, 0.125, 0.2198], ["Ge", 0.125, 0.875, 0.2198], ["Ge", 0.375, 0.625, 0.2198], ["Ge", 0.625, 0.375, 0.2198], ["Ge", 0.875, 0.125, 0.2198], ["Ge", 0.625, 0.875, 0.2198], ["Ge", 0.875, 0.625, 0.2198], ["Ge", 0.0, 0.25, 0.1758], ["Ge", 0.25, 0.0, 0.1758], ["Ge", 0.0, 0.75, 0.1758], ["Ge", 0.25, 0.5, 0.1758], ["Ge", 0.5, 0.25, 0.1758], ["Ge", 0.75, 0.0, 0.1758], ["Ge", 0.5, 0.75, 0.1758], ["Ge", 0.75, 0.5, 0.1758], ["Ge", 0.125, 0.125, 0.1319], ["Ge", 0.375, 0.375, 0.1319], ["Ge", 0.125, 0.625, 0.1319], ["Ge", 0.375, 0.875, 0.1319], ["Ge", 0.625, 0.125, 0.1319], ["Ge", 0.875, 0.375, 0.1319], ["Ge", 0.625, 0.625, 0.1319], ["Ge", 0.875, 0.875, 0.1319], ["Ge", 0.0104, 0.9949, 0.0851], ["Ge", 0.2556, 0.244, 0.0858], ["Ge", 0.0027, 0.4973, 0.0845], ["Ge", 0.2518, 0.7495, 0.0838], ["Ge", 0.501, 0.0016, 0.0867], ["Ge", 0.7459, 0.2529, 0.0883], ["Ge", 0.5029, 0.5045, 0.0853], ["Ge", 0.7499, 0.7455, 0.0884], ["Ge", 0.1452, 0.3774, 0.0397], ["Ge", 0.3813, 0.1205, 0.0384], ["Ge", 0.1362, 0.8747, 0.0346], ["Ge", 0.3885, 0.6349, 0.0378], ["Ge", 0.6337, 0.3815, 0.0413], ["Ge", 0.8671, 0.1199, 0.0476], ["Ge", 0.6269, 0.8726, 0.0456], ["Ge", 0.8712, 0.6242, 0.0423], ["Ge", 0.9518, 0.2349, 0.993], ["Ge", 0.2969, 0.9708, 0.9888], ["Ge", 0.9643, 0.7785, 0.9995], ["Ge", 0.2827, 0.4923, 0.9961], ["Ge", 0.4929, 0.2738, 0.9989], ["Ge", 0.7583, 0.9854, 0.0018], ["Ge", 0.5128, 0.7702, 0.9935], ["Ge", 0.7767, 0.4769, 0.9928], ["O", 0.3426, 0.6342, 0.7219], ["Y", 0.9192, 0.6361, 0.7221], ["O", 0.7219, 0.3583, 0.5449], ["Y", 0.5816, 0.3824, 0.5893], ["O", 0.5521, 0.8536, 0.5545], ["O", 0.8635, 0.567, 0.5562], ["Al", 0.6821, 0.8836, 0.5839], ["Y", 0.0168, 0.2514, 0.6616], ["O", 0.84, 0.0535, 0.8364], ["O", 0.691, 0.0407, 0.9548], ["O", 0.054, 0.4833, 0.7847], ["O", 0.2068, 0.867, 0.6683], ["O", 0.3115, 0.6798, 0.4952], ["O", 0.028, 0.5774, 0.4806], ["O", 0.0722, 0.2259, 0.7872], ["O", 0.1656, 0.8034, 0.9045], ["Y", 0.2123, 0.7237, 0.6199], ["O", 0.9849, 0.8566, 0.8272], ["Al", 0.8053, 0.1181, 0.7305], ["Y", 0.7045, 0.2015, 0.8304], ["O", 0.1047, 0.2823, 0.9941], ["Al", 0.3696, 0.86, 0.8267], ["Y", 0.2753, 0.0515, 0.6397], ["O", 0.9947, 0.9226, 0.4931], ["Y", 0.5681, 0.8969, 0.906], ["O", 0.4972, 0.8, 0.8504], ["O", 0.6479, 0.8288, 0.6349], ["O", 0.0508, 0.3305, 0.8849], ["O", 0.9228, 0.0335, 0.747], ["O", 0.81, 0.805, 0.5758], ["O", 0.3911, 0.878, 0.4613], ["O", 0.5395, 0.1588, 0.7934], ["O", 0.9639, 0.6916, 0.9542], ["O", 0.2813, 0.7388, 0.8107], ["O", 0.4231, 0.8858, 0.9667], ["Y", 0.4807, 0.5974, 0.6806], ["O", 0.052, 0.4012, 0.6177], ["Al", 0.5092, 0.2576, 0.4924], ["Y", 0.1753, 0.5699, 0.5254], ["Y", 0.1642, 0.3637, 0.8284], ["O", 0.8833, 0.3663, 0.9734], ["Y", 0.0244, 0.0363, 0.8075], ["O", 0.6229, 0.6099, 0.4523], ["Y", 0.7719, 0.6414, 0.6161], ["O", 0.6023, 0.5749, 0.5654], ["Y", 0.2285, 0.1627, 0.7439], ["O", 0.2942, 0.2428, 0.625], ["O", 0.417, 0.7336, 0.625], ["Y", 0.7094, 0.4088, 0.6917], ["Y", 0.7622, 0.5442, 0.8097], ["O", 0.8652, 0.8907, 0.976], ["O", 0.804, 0.482, 0.745], ["O", 0.1921, 0.3829, 0.5462], ["O", 0.8196, 0.3703, 0.8306], ["O", 0.3977, 0.9275, 0.7797], ["Y", 0.2566, 0.4258, 0.6104], ["O", 0.6062, 0.2651, 0.6461], ["O", 0.7571, 0.4429, 0.6258], ["Y", 0.0541, 0.6861, 0.8106], ["Y", 0.7905, 0.8554, 0.8192], ["O", 0.2892, 0.0507, 0.5697], ["Al", 0.1963, 0.9483, 0.8957], ["O", 0.17, 0.565, 0.8544], ["O", 0.9002, 0.2049, 0.612], ["O", 0.2973, 0.2788, 0.8864], ["Al", 0.4941, 0.8554, 0.6459], ["O", 0.0991, 0.7051, 0.742], ["O", 0.4532, 0.991, 0.6273], ["Y", 0.0411, 0.9273, 0.7076], ["Y", 0.8824, 0.3772, 0.5787], ["O", 0.77, 0.2129, 0.8996], ["Y", 0.8758, 0.3917, 0.8961], ["Al", 0.3053, 0.5972, 0.8323], ["Y", 0.737, 0.132, 0.6376], ["O", 0.9694, 0.1462, 0.9491], ["O", 0.0829, 0.051, 0.8804], ["O", 0.8493, 0.2365, 0.6954], ["Al", 0.5443, 0.6495, 0.8443], ["O", 0.6751, 0.0371, 0.5846], ["O", 0.4687, 0.2487, 0.5469], ["Y", 0.8796, 0.0318, 0.9024], ["O", 0.423, 0.5739, 0.8678], ["Y", 0.1448, 0.2079, 0.9231], ["Y", 0.9368, 0.7575, 0.5297], ["Y", 0.4554, 0.6883, 0.5554], ["Y", 0.72, 0.5256, 0.5119], ["Y", 0.53, 0.0223, 0.7464], ["O", 0.5256, 0.325, 0.8534], ["O", 0.6767, 0.6216, 0.6833], ["O", 0.4413, 0.4531, 0.6362], ["O", 0.1833, 0.5653, 0.6563], ["Y", 0.4263, 0.2859, 0.6773], ["O", 0.2623, 0.3372, 0.7127], ["O", 0.6066, 0.7472, 0.9498], ["O", 0.0164, 0.436, 0.7011], ["O", 0.547, 0.261, 0.9463], ["O", 0.6503, 0.2208, 0.4699], ["O", 0.8461, 0.4035, 0.4625], ["Y", 0.7913, 0.6903, 0.9168], ["O", 0.313, 0.2471, 0.7988], ["O", 0.8845, 0.8137, 0.6998], ["Al", 0.0382, 0.5126, 0.654], ["O", 0.4896, 0.8392, 0.7004], ["O", 0.2407, 0.5233, 0.9452], ["Y", 0.1066, 0.6305, 0.9136], ["O", 0.3475, 0.2718, 0.4745], ["O", 0.9358, 0.6218, 0.651], ["O", 0.7919, 0.7147, 0.4869], ["O", 0.5295, 0.4101, 0.7189], ["O", 0.4833, 0.0832, 0.4902], ["O", 0.7011, 0.0399, 0.6993], ["O", 0.2436, 0.0327, 0.9414], ["O", 0.0987, 0.7105, 0.5641], ["O", 0.7571, 0.8772, 0.8899], ["Y", 0.1982, 0.5099, 0.7328], ["O", 0.3186, 0.9692, 0.8613], ["Y", 0.4719, 0.3844, 0.7862], ["Y", 0.6995, 0.8292, 0.7054], ["O", 0.7655, 0.2196, 0.7679], ["O", 0.7396, 0.5116, 0.9408], ["Y", 0.4293, 0.4027, 0.9054], ["O", 0.6919, 0.6673, 0.8583], ["O", 0.569, 0.0815, 0.8838], ["O", 0.864, 0.6907, 0.7863], ["O", 0.9228, 0.5829, 0.8794], ["O", 0.3872, 0.3793, 0.9781], ["O", 0.5284, 0.422, 0.4847], ["Y", 0.2659, 0.2119, 0.536], ["Al", 0.6424, 0.1608, 0.9234], ["O", 0.1593, 0.9718, 0.7587], ["O", 0.672, 0.8958, 0.7686], ["O", 0.1162, 0.1014, 0.6818], ["Y", 0.2933, 0.8132, 0.7356], ["O", 0.3014, 0.5893, 0.5762], ["O", 0.5685, 0.5551, 0.8012], ["Y", 0.4858, 0.0388, 0.5608], ["Y", 0.9265, 0.3416, 0.7641], ["Y", 0.4108, 0.1526, 0.8458], ["O", 0.3845, 0.1105, 0.7056], ["O", 0.3082, 0.4846, 0.7949], ["O", 0.1519, 0.1276, 0.4703]]}, "structure_after_r2scan": {"lattice_angstrom": [[11.361, 0.0, 0.0], [0.0, 11.361, 0.0], [0.0, 0.0, 32.31]], "sites_fractional": [["Ge", 0.0353, 0.0092, 0.4519], ["Ge", 0.2387, 0.2253, 0.4333], ["Ge", 0.9605, 0.4923, 0.4405], ["Ge", 0.2949, 0.758, 0.447], ["Ge", 0.4705, 0.9998, 0.4451], ["Ge", 0.7528, 0.2762, 0.4385], ["Ge", 0.5171, 0.4956, 0.4355], ["Ge", 0.7243, 0.7231, 0.4369], ["Ge", 0.113, 0.3752, 0.3999], ["Ge", 0.3704, 0.1131, 0.3905], ["Ge", 0.1353, 0.8688, 0.4039], ["Ge", 0.3772, 0.6197, 0.3969], ["Ge", 0.6293, 0.3728, 0.3886], ["Ge", 0.8853, 0.1249, 0.4059], ["Ge", 0.6211, 0.8864, 0.4024], ["Ge", 0.8667, 0.6258, 0.3916], ["Ge", 0.9962, 0.2462, 0.3538], ["Ge", 0.2423, 0.9877, 0.3505], ["Ge", 0.0043, 0.7537, 0.3537], ["Ge", 0.2449, 0.498, 0.3537], ["Ge", 0.4971, 0.2462, 0.35], ["Ge", 0.7541, 0.0039, 0.3562], ["Ge", 0.5024, 0.7527, 0.3537], ["Ge", 0.7496, 0.5006, 0.3474], ["Ge", 0.125, 0.125, 0.3077], ["Ge", 0.375, 0.375, 0.3077], ["Ge", 0.125, 0.625, 0.3077], ["Ge", 0.375, 0.875, 0.3077], ["Ge", 0.625, 0.125, 0.3077], ["Ge", 0.875, 0.375, 0.3077], ["Ge", 0.625, 0.625, 0.3077], ["Ge", 0.875, 0.875, 0.3077], ["Ge", 0.0, 0.0, 0.2637], ["Ge", 0.25, 0.25, 0.2637], ["Ge", 0.0, 0.5, 0.2637], ["Ge", 0.25, 0.75, 0.2637], ["Ge", 0.5, 0.0, 0.2637], ["Ge", 0.75, 0.25, 0.2637], ["Ge", 0.5, 0.5, 0.2637], ["Ge", 0.75, 0.75, 0.2637], ["Ge", 0.125, 0.375, 0.2198], ["Ge", 0.375, 0.125, 0.2198], ["Ge", 0.125, 0.875, 0.2198], ["Ge", 0.375, 0.625, 0.2198], ["Ge", 0.625, 0.375, 0.2198], ["Ge", 0.875, 0.125, 0.2198], ["Ge", 0.625, 0.875, 0.2198], ["Ge", 0.875, 0.625, 0.2198], ["Ge", 0.0, 0.25, 0.1758], ["Ge", 0.25, 0.0, 0.1758], ["Ge", 0.0, 0.75, 0.1758], ["Ge", 0.25, 0.5, 0.1758], ["Ge", 0.5, 0.25, 0.1758], ["Ge", 0.75, 0.0, 0.1758], ["Ge", 0.5, 0.75, 0.1758], ["Ge", 0.75, 0.5, 0.1758], ["Ge", 0.125, 0.125, 0.1319], ["Ge", 0.375, 0.375, 0.1319], ["Ge", 0.125, 0.625, 0.1319], ["Ge", 0.375, 0.875, 0.1319], ["Ge", 0.625, 0.125, 0.1319], ["Ge", 0.875, 0.375, 0.1319], ["Ge", 0.625, 0.625, 0.1319], ["Ge", 0.875, 0.875, 0.1319], ["Ge", 0.0058, 0.9963, 0.0857], ["Ge", 0.2543, 0.2452, 0.0865], ["Ge", 0.0003, 0.4988, 0.0849], ["Ge", 0.2491, 0.7523, 0.0843], ["Ge", 0.4975, 0.0052, 0.0871], ["Ge", 0.7429, 0.2556, 0.0895], ["Ge", 0.5011, 0.5058, 0.0857], ["Ge", 0.7479, 0.7477, 0.0889], ["Ge", 0.1449, 0.3789, 0.0413], ["Ge", 0.3749, 0.1218, 0.0383], ["Ge", 0.1364, 0.8814, 0.0359], ["Ge", 0.3882, 0.6407, 0.0394], ["Ge", 0.6326, 0.3837, 0.0426], ["Ge", 0.8666, 0.1269, 0.0499], ["Ge", 0.625, 0.8774, 0.0467], ["Ge", 0.8682, 0.6264, 0.0428], ["Ge", 0.9485, 0.2381, 0.9948], ["Ge", 0.2941, 0.9706, 0.9878], ["Ge", 0.9624, 0.7825, 0.0013], ["Ge", 0.2802, 0.4963, 0.9992], ["Ge", 0.4885, 0.2785, 0.0009], ["Ge", 0.7576, 0.9926, 0.004], ["Ge", 0.5106, 0.7768, 0.9945], ["Ge", 0.7742, 0.4784, 0.9942], ["O", 0.3328, 0.634, 0.7224], ["Y", 0.9111, 0.6376, 0.7234], ["O", 0.7102, 0.3603, 0.544], ["Y", 0.5708, 0.3843, 0.5884], ["O", 0.5378, 0.8577, 0.5557], ["O", 0.8524, 0.5687, 0.5567], ["Al", 0.6705, 0.8866, 0.5835], ["Y", 0.0138, 0.2468, 0.6591], ["O", 0.8293, 0.0556, 0.8379], ["O", 0.6927, 0.0436, 0.9559], ["O", 0.0391, 0.4838, 0.785], ["O", 0.1972, 0.8662, 0.6697], ["O", 0.3024, 0.681, 0.4954], ["O", 0.0168, 0.5743, 0.4822], ["O", 0.0597, 0.2262, 0.7868], ["O", 0.1567, 0.8063, 0.9049], ["Y", 0.2023, 0.722, 0.6203], ["O", 0.9744, 0.8563, 0.827], ["Al", 0.7986, 0.115, 0.731], ["Y", 0.6919, 0.2055, 0.8306], ["O", 0.1016, 0.283, 0.9963], ["Al", 0.3619, 0.8599, 0.8276], ["Y", 0.2626, 0.0533, 0.6431], ["O", 0.9916, 0.925, 0.4938], ["Y", 0.5616, 0.8946, 0.9061], ["O", 0.4902, 0.7984, 0.8512], ["O", 0.6369, 0.8341, 0.635], ["O", 0.0383, 0.3294, 0.8856], ["O", 0.9084, 0.0237, 0.7502], ["O", 0.7989, 0.8076, 0.5756], ["O", 0.3848, 0.8781, 0.4627], ["O", 0.5252, 0.1612, 0.7935], ["O", 0.9557, 0.699, 0.9554], ["O", 0.2741, 0.7387, 0.8121], ["O", 0.4242, 0.8905, 0.966], ["Y", 0.4665, 0.5966, 0.6792], ["O", 0.039, 0.4032, 0.6159], ["Al", 0.4997, 0.2622, 0.4919], ["Y", 0.1668, 0.5702, 0.525], ["Y", 0.1488, 0.3642, 0.8291], ["O", 0.8841, 0.3718, 0.976], ["Y", 0.0147, 0.0376, 0.8089], ["O", 0.6144, 0.6133, 0.4527], ["Y", 0.7613, 0.6415, 0.6151], ["O", 0.592, 0.5781, 0.5659], ["Y", 0.2194, 0.1608, 0.7464], ["O", 0.2526, 0.2506, 0.6395], ["O", 0.4056, 0.7356, 0.6252], ["Y", 0.699, 0.4131, 0.6897], ["Y", 0.7372, 0.5409, 0.8063], ["O", 0.8662, 0.8984, 0.9801], ["O", 0.7956, 0.482, 0.7429], ["O", 0.1863, 0.3788, 0.5448], ["O", 0.8041, 0.375, 0.8306], ["O", 0.3895, 0.9273, 0.7806], ["Y", 0.2439, 0.4217, 0.6086], ["O", 0.5952, 0.2653, 0.646], ["O", 0.7437, 0.443, 0.624], ["Y", 0.0352, 0.68, 0.8139], ["Y", 0.7825, 0.8616, 0.818], ["O", 0.2784, 0.0703, 0.5727], ["Al", 0.1883, 0.9508, 0.8961], ["O", 0.1561, 0.5658, 0.8564], ["O", 0.8875, 0.2063, 0.6117], ["O", 0.2892, 0.2796, 0.8899], ["Al", 0.4829, 0.8581, 0.6458], ["O", 0.088, 0.7059, 0.7439], ["O", 0.4402, 0.9945, 0.6282], ["Y", 0.0322, 0.9224, 0.7108], ["Y", 0.8704, 0.3779, 0.5777], ["O", 0.7606, 0.2167, 0.9002], ["Y", 0.8646, 0.3963, 0.8953], ["Al", 0.2917, 0.5983, 0.8346], ["Y", 0.7266, 0.1326, 0.6381], ["O", 0.9606, 0.1489, 0.9509], ["O", 0.0731, 0.0522, 0.8814], ["O", 0.8479, 0.2317, 0.6963], ["Al", 0.5295, 0.6452, 0.8454], ["O", 0.6637, 0.0404, 0.5848], ["O", 0.457, 0.2535, 0.5466], ["Y", 0.8695, 0.0347, 0.9034], ["O", 0.4085, 0.5746, 0.8704], ["Y", 0.1352, 0.2097, 0.9243], ["Y", 0.9279, 0.7594, 0.5295], ["Y", 0.4444, 0.6906, 0.5545], ["Y", 0.7104, 0.5284, 0.5112], ["Y", 0.5197, 0.0228, 0.7464], ["O", 0.5148, 0.3237, 0.8544], ["O", 0.661, 0.6208, 0.6812], ["O", 0.4268, 0.4476, 0.6355], ["O", 0.1743, 0.5619, 0.6561], ["Y", 0.4164, 0.2873, 0.6787], ["O", 0.2875, 0.3451, 0.7268], ["O", 0.6051, 0.7484, 0.9518], ["O", 0.0202, 0.4241, 0.701], ["O", 0.5396, 0.2593, 0.9484], ["O", 0.6396, 0.2227, 0.4698], ["O", 0.8361, 0.4047, 0.4631], ["Y", 0.7844, 0.6893, 0.9165], ["O", 0.2941, 0.2418, 0.8034], ["O", 0.8732, 0.8116, 0.7007], ["Al", 0.0294, 0.5079, 0.6545], ["O", 0.4785, 0.8411, 0.7004], ["O", 0.2282, 0.5278, 0.9498], ["Y", 0.0996, 0.6343, 0.9161], ["O", 0.3424, 0.2767, 0.4713], ["O", 0.9207, 0.611, 0.6539], ["O", 0.785, 0.7154, 0.4866], ["O", 0.5243, 0.4133, 0.7179], ["O", 0.4687, 0.0856, 0.4912], ["O", 0.6918, 0.0404, 0.6998], ["O", 0.2347, 0.035, 0.9417], ["O", 0.0885, 0.7094, 0.5647], ["O", 0.7501, 0.8734, 0.8896], ["Y", 0.1889, 0.5112, 0.7347], ["O", 0.3115, 0.9696, 0.8622], ["Y", 0.4435, 0.3806, 0.7819], ["Y", 0.6874, 0.8289, 0.7051], ["O", 0.7584, 0.2159, 0.7686], ["O", 0.7364, 0.5118, 0.9426], ["Y", 0.4236, 0.4021, 0.9062], ["O", 0.6756, 0.6473, 0.8616], ["O", 0.5619, 0.0801, 0.8859], ["O", 0.8468, 0.6888, 0.7877], ["O", 0.9202, 0.5877, 0.881], ["O", 0.3892, 0.3898, 0.9804], ["O", 0.5206, 0.4267, 0.4852], ["Y", 0.251, 0.2081, 0.5288], ["Al", 0.6357, 0.1612, 0.9247], ["O", 0.1509, 0.973, 0.7613], ["O", 0.6594, 0.895, 0.7682], ["O", 0.1011, 0.0965, 0.6858], ["Y", 0.2859, 0.8128, 0.7369], ["O", 0.2914, 0.59, 0.5765], ["O", 0.5451, 0.5553, 0.8006], ["Y", 0.4744, 0.0462, 0.5619], ["Y", 0.9166, 0.3396, 0.7619], ["Y", 0.4019, 0.1542, 0.8482], ["O", 0.3721, 0.1089, 0.7063], ["O", 0.2898, 0.486, 0.7976], ["O", 0.1475, 0.1297, 0.4688]]}, "definitions": "The barrier for holes is the channel's valence edge less the insulator's, and that for electrons is the insulator's conduction edge less the channel's. By our own rule, the glass's valence edge passes over one filled level for every 20 anions, which in oxides usually puts it 0.2 to 0.7 eV under the highest, and with nitrogen can put it further. Its conduction edge passes over up to as many empty levels that are spread over fewer than ten atoms.", "run_times": ["r²SCAN and HSE06 on the channel's crystal in our DFT code (8 atoms): 44 s on 16 vCPUs (Intel Xeon).", "melt, quench and vibrations of the glass with PET-MAD, 6 runs (100 atoms): 1,628 to 1,835 s each on 4 vCPUs (AMD EPYC, Intel Xeon).", "r²SCAN relaxation of the glass in our DFT code, 6 runs (100 atoms): 88 to 340 s each on 16 vCPUs (AMD EPYC, Intel Xeon).", "levels of the glass in our DFT code, once with HSE06 and twice with dielectric-dependent PBE0, 6 runs (100 atoms): 212 to 380 s each on 16 vCPUs (AMD EPYC, Intel Xeon).", "melt and quench of the insulator on the channel with PET-MAD, 10 runs (229 atoms): 599 to 1,861 s each on 16 vCPUs (AMD EPYC, Intel Xeon).", "r²SCAN relaxation of the stack in our DFT code, 10 runs (229 atoms): 166 to 407 s each on 16 vCPUs (AMD EPYC, Intel Xeon)."]}